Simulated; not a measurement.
{"step": "Al(N(CH3)2)Br* → AlBr* + N(CH3)2*", "face": "Al₃Ti(110)", "about": "Part of a network of reactions for the thermal atomic layer deposition of Al3Ti on itself. The slab was cut from the crystal at rev-vdW-DF2's lattice (a = 3.833, c = 8.610 Å), and is 8.1 Å thick, with its lowest 57% of atoms held and Al outermost. In rev-vdW-DF2 it had the lowest surface energy of 23 endings of 9 low-index faces that aren't polar, each in its smallest cell, at chemical potentials midway between those of the film's equilibria with its two neighbouring solids. In rev-vdW-DF2's tests of this slab with Cl, CO and an adatom, a finer k-mesh than the energies' moved an energy of adsorption by up to 0.03 eV (1.9%), a wider cell (where the site was the same) by 0.007 eV (0.5%), and more held layers by 0.07 eV (4.5%), where the percentages are of those energies' mean size.", "method": "Plane-wave PAW DFT in our DFT code. rev-vdW-DF2 made the structures and vibrations, from starts that learned potentials proposed, and r²SCAN+rVV10, optB88-vdW and RPBE are single points on those structures. optB88-vdW is close kin to rev-vdW-DF2, so their agreement shows little, and RPBE has no dispersion, so it binds large fragments too weakly. A star marks what is adsorbed. Each fragment is alone in its cell on a clean face, where a film that grows is crowded and rough. Energies are electronic, with no zero-point energy unless they say so. The slab is Al66Ti18, with its lowest 48 atoms held, in a cell of 1.40 nm² by 25 Å, with a dipole correction. Its k-mesh is 2×2 shifted for structures and 3×3 shifted for energies, which are extrapolated from a Gaussian smearing of 0.2 eV. Each energy had a search for lower electronic states. rev-vdW-DF2's also tested for a magnet, and the other methods have spin only where it found one. Wavenumbers are with the slab held still, so by the reduced mass the stretch of a bond to one of its atoms is too low, by up to about half where that atom is much the lighter. Reactants and products are each at their lowest found, and apart, from runs that aren't among those timed here. Atoms count as bonded within 1.22 times the sum of their covalent radii plus 0.1 Å, and hollows of different stacking aren't told apart.", "search": "The learned potential PET-MAD began 18 scans and 40 guesses with the bonds half made, and refined the lowest, which it also tried at 24 other places. Another learned potential climbed from 32 copies of the lowest tops. DFT tried 3 of the lowest paths, and a lower one may exist. Moves between sites and conformers are taken to be faster than the step. One calculator jumped between all these structures, which is the likely cause of any warning on its trajectory's energy.", "known_errors": ["Against 15 barriers of small molecules on Ru, Rh, Ir and NiAl, derived from measurements (three are those of functionals that match molecular beams, one of them RPBE), the mean absolute error was 0.41 eV (46% of the mean size) in rev-vdW-DF2, 0.50 (55%) in r²SCAN+rVV10, 0.35 (39%) in optB88-vdW and 0.16 (18%) in RPBE. On average rev-vdW-DF2 put the 7 from the gas 0.56 eV (77%) too low, the 5 splittings on the surface 0.29 eV (31%) too low and the 3 recombinations 0.28 eV (22%) too high. In rev-vdW-DF2, 29 differences between them of over 0.2 eV (0.87 on average) were 58% off, and 86% had the right sign. So rev-vdW-DF2 missed our pass mark (0.2 eV and 25%, with differences under 50% off and 85% right in sign). RPBE met it. Trends between faces are barely tested. No measured case had a halogen, a precursor or a large ligand, or was on Mo or a silicide.", "In all 26 whole reactions that were checked against tabulated enthalpies (of metal halides, carbonyls and RuO₄), all four methods put the way from the gaseous precursor to the film too far uphill, by a mean 1.6 to 1.9 eV a molecule (47% to 57% of the mean size). Their spread doesn't show this error, and how it's shared among the steps is unknown.", "A random 162 steps were searched again on PET-MAD alone, about three times as hard and from another seed. In rev-vdW-DF2 its top was over 0.1 eV lower (about 14% of a typical barrier) in 24, and that much higher in 11. Only 10 of the lower ones were converged saddles that lead to the products, and those were at most 0.5 eV lower.", "As a test of the program alone, VASP made r²SCAN+rVV10 single points on the same structures for 1099 steps of smaller fragments without spin. Its barriers differed from our DFT code's by a mean 0.004 eV (0.6% of their mean size), and by at most 0.03."], "outcome": "The top is a saddle that was converged on DFT's forces, with a negative curvature along its mode. DFT relaxations from its two sides gave the structures before and after it. Those could stop at 0.05 eV/Å, so either may be a shelf and no true minimum.", "top_above_the_reactants_eV": {"rev-vdW-DF2": 0.99, "r²SCAN+rVV10": 1.06, "optB88-vdW": 0.99, "RPBE": 0.92, "range": "0.14 eV, 14% of their mean size (0.07 eV without RPBE)"}, "reaction_energy_eV": {"rev-vdW-DF2": 0.45, "r²SCAN+rVV10": 0.47, "optB88-vdW": 0.46, "RPBE": 0.37, "range": "0.10 eV, 23% of their mean size (0.02 eV without RPBE)", "signs": "agree"}, "rates": {"about": "By transition-state theory, at kT/h over the highest in free energy of the top and the two sides, with no tunnelling, diffusion or count of equivalent paths. Where two fragments meet, a constant is per site, and is to be multiplied by both coverages. The adsorbate's atoms vibrate harmonically on a rigid slab, with imaginary modes and those under 50 cm⁻¹ raised to that, which understates the entropy of what is loosely bound.", "°C": [200, 300, 400], "forward": {"rev-vdW-DF2_zero_point_change_to_the_top_eV": -0.04, "rev-vdW-DF2_prefactor_over_the_top_at_300_°C_per_s": "1.6e+13", "log10_rate_constant_per_s": {"rev-vdW-DF2": [3.1, 4.9, 6.2], "r²SCAN+rVV10": [2.3, 4.2, 5.6], "optB88-vdW": [3.1, 4.9, 6.2], "RPBE": [3.9, 5.5, 6.7], "range": [1.6, 1.3, 1.1], "range_without_RPBE": [0.8, 0.7, 0.6]}}, "backward": {"rev-vdW-DF2_zero_point_change_to_the_top_eV": -0.03, "rev-vdW-DF2_prefactor_over_the_top_at_300_°C_per_s": "9.8e+12", "log10_rate_constant_per_s": {"rev-vdW-DF2": [7.6, 8.5, 9.2], "r²SCAN+rVV10": [7.0, 8.1, 8.8], "optB88-vdW": [7.7, 8.7, 9.3], "RPBE": [7.4, 8.4, 9.1], "range": [0.7, 0.6, 0.5], "range_without_RPBE": [0.7, 0.6, 0.5]}}}, "in_rev-vdW-DF2": {"apart": {"Al(N(CH3)2)Br*": "Al to 4 Al and 1 Ti; N to 1 Al", "AlBr*": "Al to 4 Al and 1 Ti", "N(CH3)2*": "N to 2 Al"}, "along_the_path": {"before": {"eV_against_the_top_on_the_structures_mesh": -0.98, "parting_Al1–N7_Å": 1.96, "bonded": "Al to 4 Al and 1 Ti; N to 1 Al"}, "top": {"eV_against_the_top_on_the_structures_mesh": 0.0, "parting_Al1–N7_Å": 3.03, "bonded": "Al to 4 Al and 1 Ti; N to 1 Al"}, "after": {"eV_against_the_top_on_the_structures_mesh": -0.57, "parting_Al1–N7_Å": 3.86, "bonded": "Al to 4 Al and 1 Ti; N to 2 Al"}}, "at_the_top": {"bonds_to_the_slab_Å": {"Al1–Ti(s)": [2.54], "Al1–Al(s)": [2.79, 2.85, 2.88, 3.03], "N7–Al(s)": [1.88]}, "own_bonds_Å": {"Al1–Br2": 2.29, "C3–N7": 1.46, "N7–C8": 1.46}, "bader_charge_e": -0.99, "bader_charges_e": {"Al1": 0.54, "Br2": -0.76, "C3": 0.32, "N7": -1.38, "C8": 0.32}, "work_function_eV": {"clean": 4.3, "with_it": 4.34}, "d_band_centre_of_the_bonded_atoms_when_clean_eV": 1.23, "largest_move_of_a_slab_atom_Å": 0.17, "wavenumbers_cm-1": "143i 26 35 69 97 117 131 151 175 211 230 261 271 438 483 924 1037 1066 1110 1128 1222 1386 1405 1411 1422 1439 1458 2862 2868 2907 2915 2961 2975", "structure_Å": "Al1 0.00 0.00 1.26; Br2 -0.65 0.12 3.45; C3 2.87 -0.84 2.65; H4 2.28 -0.53 3.53; H5 2.99 0.04 1.99; H6 3.88 -1.12 3.01; N7 2.23 -1.94 1.94; C8 2.07 -3.10 2.82; H9 3.03 -3.42 3.24; H10 1.64 -3.95 2.26; H11 1.39 -2.86 3.66; Ti(s) 0.24 0.05 -1.27; Al(s) -1.17 -2.18 -0.04; Al(s) 1.63 2.22 -0.01; Al(s) 1.66 -2.08 0.16; Al(s) -1.16 2.26 -0.04"}}, "run_times": ["a search for a fragment's poses with the learned potential PET-MAD (95 atoms): 605 s on 16 vCPUs (AMD EPYC).", "a search for a step's saddles with the learned potential PET-MAD (95 atoms): 609 s on 16 vCPUs (Intel Xeon).", "rev-vdW-DF2 search for a saddle and its ends in our DFT code, with the learned potential PET-MAD choosing the steps, 2 runs (95 atoms): 428 to 813 s each on 16 vCPUs (AMD EPYC, Intel Xeon).", "rev-vdW-DF2 relaxation of a slab in our DFT code (84 atoms): 22 s on 16 vCPUs (AMD EPYC).", "rev-vdW-DF2 single point on a slab in our DFT code, with a search for lower electronic states, 3 runs (84 to 95 atoms): 16 to 228 s each on 16 vCPUs (AMD EPYC).", "r²SCAN+rVV10 single point on a slab in our DFT code, with a search for lower electronic states, 2 runs (84 to 95 atoms): 87 to 118 s each on 16 vCPUs (AMD EPYC).", "optB88-vdW single point on a slab in our DFT code, with a search for lower electronic states, 2 runs (84 to 95 atoms): 23 to 67 s each on 16 vCPUs (AMD EPYC).", "RPBE single point on a slab in our DFT code, with a search for lower electronic states, 2 runs (84 to 95 atoms): 21 to 53 s each on 16 vCPUs (AMD EPYC, Intel Xeon).", "searches for saddles and their ends with a learned potential, and not DFT (95 atoms): 70 s on one shared H100.", "rev-vdW-DF2 force constants of an adsorbate by finite differences in our DFT code, 2 runs (95 atoms): 473 to 517 s each on 16 vCPUs (AMD EPYC)."]}